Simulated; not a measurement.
{"reaction": "[Zn(H₂O)₆]²⁺ + C₃H₅NO₂S²⁻ ⇌ [Zn(C₃H₅NO₂S)(H₂O)₂] + 4 H₂O", "what": "Binding of C₃H₅NO₂S²⁻, to give Zn(II) with 1 × L-cysteinate, at a net charge of 0", "ligand": {"name": "L-cysteinate", "as_a_neutral_molecule": "C₃H₇NO₂S", "SMILES_without_its_movable_protons,_and_with_its_donors_numbered": "[NH2:1][C@@H](C[S-:4])C([O-:2])=[O:3]"}, "about": "An equilibrium in water at 25 °C and infinite dilution, of the sort that decides what wet etches, cleans and polishes dissolve and keep in solution. A complex here has one central atom, and is given in its lowest form found, with whatever number of bound waters that has. Ions and ligands are crossed to fill series, so many of these species would really precipitate, polymerise or react further, or form too slowly to be seen, and none of that is considered.", "series": ["Binding of C₃H₅NO₂S²⁻, to give M(II) with 1 × L-cysteinate, at a net charge of 0", "Binding of L, with a charge of −2, to give Zn(II) with 1 × L, at a net charge of 0", "Binding of C₃H₅NO₂S²⁻, to give Zn(II) with n × L-cysteinate, at a net charge of +2 − 2n"], "method": {"solvent": "There are two models of the water, both inside a continuum. The fuller one gives each solute 12 explicit outer waters, beyond any that are bound to its centre. The other has no outer waters. The continuum has no hydrogen bonds, and hydrates small or highly charged ions too weakly, so without outer waters a reaction that neutralises charge is often too favourable by many powers of ten.", "structures": "The learned potential OrbMol-v2, with a cheap continuum and corrections from DFT, searched the number of bound waters, the donors, the protons' places, the shape and the conformation. The lowest forms were then relaxed in B3LYP-D4 by PySCF, in C-PCM water with SMD's radii, with def2-SVP on H to F, def2-TZVP on heavier atoms (less the main groups' f functions), and diffuse functions on N, chalcogens and halogens. They were ranked by their free energy in ωB97M-V, the main method, less 8 kJ/mol for each bound water, which is our estimate of its gain from outer waters. The lowest was given outer waters, as were any close second and any likely form with one or two more bound waters, which may last only among outer ones. The lowest of those was then taken, by that method and the potential's vibrations, or by DFT's own where those were in doubt. It's used in every method. The model with no outer waters uses the form from which that cluster was begun, which needn't be its own lowest. Except under its clusters, a species is described below as it is with no outer waters.", "outer_waters": "The learned potential searched about 250 arrangements of the outer waters on that form, and B3LYP-D4 relaxed the whole of the likeliest cluster in which the solute keeps its protons and ligands. Its vibrations are from one-sided differences of DFT's forces, less the potential's estimate of their anharmonic error. A solute X has the chemical potential of X(H₂O)₁₂, less that of (H₂O)₁₂ at a twelfth of the liquid's concentration. One minimum so stands for the liquid's many arrangements. Bound waters may come off as it relaxes, which leaves more than 12 outer ones, and those further ones are subtracted at water's own chemical potential. The solute's conformation isn't searched again among the waters, so it may keep an inner hydrogen bond that they would really open. A free ligand, or an ion with only water's ligands, usually has the mean of two or three independent searches. Any CCSD(T) value with outer waters is ωB97M-V's, plus what CCSD(T) changes in the reaction without them, in which each proton is for this counted as H₃O⁺ less H₂O. There is none if a species has another form among the waters.", "free_energies": "All methods share the terms for nuclear motion: a rigid rotor with B3LYP-D4's unscaled harmonic vibrations, from differences of its forces, with Grimme's free-rotor entropy for modes under about 100 cm⁻¹. Small imaginary wavenumbers, which waters' nearly free turns often give, count as real. The terms include the spin's multiplicity and the symmetry number, which for a complex and its clusters is that of its donors on the nearest ideal polyhedron, halved if it's chiral and its ligand isn't. A linear complex has the whole molecule's, if that is larger. Other forms, conformers and orbital degeneracy aren't counted. Solutes are at 1 mol/L, and water is the pure liquid.", "energies": "Final energies are single points by PySCF, in the def2-TZVPD basis with density fitting, in SMD's continuum of water at 25 °C, with SMD18's radii for Br and I and at least 2 Å for each metal. Elements past Kr have def2's scalar-relativistic core potentials, and there is no other relativity, no spin–orbit coupling and no counterpoise correction. The second continuum is C-PCM, with 1.2 times the van der Waals radii (1.32 Å for H, and at least 2.4 Å for metals) and no surface tensions. The values in a vacuum are on the same structures. There most ions with two or more negative charges don't bind their last electrons, which only the basis holds in. CCSD(T) is a composite estimate of its basis limit in a vacuum, with ωB97M-V's solvation energy added: Hartree–Fock in quadruple zeta, MP2's correlation extrapolated from triple and quadruple zeta (both by PySCF), and Psi4's DLPNO-CCSD(T) less its local MP2 in triple zeta, with its normal cut-offs, but for a tight one on pairs and looser ones on triples. The bases are jun-cc-pV(n+d)Z for H, B to F and Al to Cl, cc-pwCVnZ for the d block, and aug-cc-pwCVnZ less its highest diffuse shell for the heavier p block, with core potentials from Cu on. The d block's outer cores and the heavier p block's d shells are correlated, and other cores are frozen. On 14 small reactions of ours, the local approximation was 0.014 eV (0.6% of their mean size) from canonical CCSD(T) on average, and at most 0.04 eV (3%), and bound every complex a little too weakly.", "water": "With outer waters, a water molecule's chemical potential is the step from (H₂O)₁₂ to (H₂O)₁₃, by the means of about 16 searches of each. Without them, it's that of one molecule in the continuum, at 55.34 mol/L.", "properties": "Charges, spins and Wiberg's bond orders are of ωB97M-V's orbitals in SMD, in intrinsic atomic orbitals that are built on the free atoms' Hartree–Fock orbitals. The frontier levels are that calculation's too, where the lowest empty one is often a diffuse state, and the dipole is about the centre of mass.", "tests": "Of 464 species that were searched again with twice the starts, 13 came out over 14 kJ/mol lower with outer waters, which is 2.5 powers of ten in a constant, and 13 as much higher. The largest fall was 25 kJ/mol. Of 925 searches of outer waters on ions that had several, 1 ended over 25 kJ/mol above their middle one, or the lower of two. Such a stray is left out, but wouldn't be noticed in a complex with a ligand, which nearly always has only one. In 189 reactions with no outer waters, ωB97M-V/def2-QZVPPD was 2.9 kJ/mol from the main method on average (4.2% of their free energies' mean size). In 189 reactions with no outer waters, ωB97M-V by Psi4 was 0.9 kJ/mol from the main method on average (1.3% of their free energies' mean size).", "runs": "The runs below include those on rival forms, whose warnings needn't apply to the forms that are used."}, "results": [{"model": "with 12 outer waters", "equation": "[Zn(H₂O)₆]²⁺ + C₃H₅NO₂S²⁻ ⇌ [Zn(C₃H₅NO₂S)(H₂O)₂] + 4 H₂O", "known_error": "Against 553 binding constants that were measured, or follow from measured constants, ωB97M-V's values with 12 outer waters were 2.5 powers of ten off on average (50% of their mean size), with a mean error of +1.8. The other methods' average misses were: PBE0-D3(BJ) 3.3, r²SCAN-D4 2.9, CCSD(T) 2.5 (on 131). Between like-charged cases that differ only in the ion or the ligand, the 2741 changes were off by 67% of their measured mean size, and 92% of the 1754 of a power of ten or more had the right sign. Within one oxidation state, the 2708 changes were off by 67% of their measured mean size, and 92% of the 1736 of a power of ten or more had the right sign. The check of ωB97M-V, whose marks were 2 powers of ten, 50% and 85%, was missed. For the 172 with a ligand that we class, like this one, as binding by two donors, the mean error was +2.3, with a standard deviation of 1.8. For the 77 with this case's charges, the mean error was +2.1, with a standard deviation of 2.1. For the 45 with this ion, the mean error was +2.7, with a standard deviation of 2.1. For the 2 with this ligand, the mean error was +4.0.", "scatter": "Independent searches of one solute's outer waters scatter by about 6 kJ/mol, which here is a standard deviation of about 1.3 in the value.", "log₁₀ K of binding": {"ωB97M-V": 13.3, "PBE0-D3(BJ)": 16.3, "r²SCAN-D4": 13.9, "CCSD(T)": 15.8}, "agreement": "The 4 methods agree in sign, and span 3.0, or 23% of ωB97M-V's value. They share the structures and the model of the water, whose errors aren't in that spread."}, {"model": "with no outer waters", "equation": "[Zn(H₂O)₆]²⁺ + C₃H₅NO₂S²⁻ ⇌ [Zn(C₃H₅NO₂S)(H₂O)₂] + 4 H₂O", "known_error": "Against 553 binding constants that were measured, or follow from measured constants, ωB97M-V's values with no outer waters were 9.3 powers of ten off on average (185% of their mean size), with a mean error of +9.3. The other methods' average misses were: PBE0-D3(BJ) 10.0, r²SCAN-D4 10.1, LC-ωPBE-D3(BJ) 10.4, CCSD(T) 9.1 (on 188). Between like-charged cases that differ only in the ion or the ligand, the 2741 changes were off by 121% of their measured mean size, and 93% of the 1754 of a power of ten or more had the right sign. Within one oxidation state, the 2708 changes were off by 120% of their measured mean size, and 93% of the 1736 of a power of ten or more had the right sign. The check of ωB97M-V, whose marks were 2 powers of ten, 50% and 85%, was missed. For the 172 with a ligand that we class, like this one, as binding by two donors, the mean error was +9.8, with a standard deviation of 4.6. For the 77 with this case's charges, the mean error was +10.2, with a standard deviation of 3.4. For the 45 with this ion, the mean error was +8.0, with a standard deviation of 5.3. For the 2 with this ligand, the mean error was +17.9.", "log₁₀ K of binding": {"ωB97M-V": 26.8, "PBE0-D3(BJ)": 28.8, "r²SCAN-D4": 26.5, "LC-ωPBE-D3(BJ)": 31.0, "CCSD(T)": 29.4}, "agreement": "The 5 methods agree in sign, and span 4.5, or 17% of ωB97M-V's value. They share the structures and the model of the water, whose errors aren't in that spread.", "in_another_continuum": {"ωB97M-V in C-PCM": 28.3}}], "free_energy's_parts_kJ_per_mol": {"ωB97M-V energy in a vacuum": -1470.2, "ωB97M-V SMD solvation": 1376.9, "B3LYP-D4 nuclear motion, with spin and symmetry": -59.7, "total with no outer waters": -153.0, "ωB97M-V change to the model with outer waters": 77.3, "total with 12 outer waters": -75.7}, "species": [{"species": "[Zn(H₂O)₆]²⁺", "spin": "singlet", "coordination_number": 6, "shape": "octahedral", "bonds_to_the_centre": [{"donor": "H₂O", "B3LYP-D4_lengths_Å": [2.12, 2.12, 2.121, 2.125, 2.128, 2.128], "ωB97M-V_bond_orders": [0.11, 0.11, 0.11, 0.11, 0.11, 0.11]}], "ωB97M-V_charges_e": {"Zn": 1.58, "H₂O, on average": 0.07}, "most_positive_proton": {"on": "O", "ωB97M-V_charge_e": 0.436, "B3LYP-D4_bond_length_Å": 0.971}, "ωB97M-V_levels_eV": {"highest filled": -12.048, "lowest empty": 0.319}, "ωB97M-V_dipole_D": 6.14, "ωB97M-V_SMD_solvation_energy_kJ_per_mol": -912.2, "CCSD_T1_diagnostic": 0.0096, "B3LYP-D4_zero_point_energy_kJ_per_mol": 382.4, "B3LYP-D4_symmetric_stretch_of_the_bonds_to_the_centre_cm⁻¹": 347, "symmetry_number": 24, "searched": {"relaxations by the learned potential": 264, "constitutions ranked by DFT": 9, "forms that DFT began to relax": 6}, "other_forms": [{"form": "[Zn(H₂O)₅]²⁺", "spin": "singlet", "shape": "trigonal bipyramidal", "donors": {"H₂O": 5}, "free_energy_above_it_with_no_outer_waters_kJ_per_mol": {"ωB97M-V": 15.4, "PBE0-D3(BJ)": 12.4, "r²SCAN-D4": 18.5, "LC-ωPBE-D3(BJ)": 10.0}}], "its_clusters_with_outer_waters": [{"hydrogen_bonds_given_to_the_outer_waters": 12, "hydrogen_bonds_taken_from_them": 5, "ωB97M-V_charge_on_them_e": 0.56, "B3LYP-D4_bonds_to_the_centre_Å": {"H₂O": [2.102, 2.126, 2.15, 2.161, 2.169, 2.171]}, "ωB97M-V_chemical_potential_less_that_with_no_outer_waters_kJ_per_mol": -14.2}, {"hydrogen_bonds_given_to_the_outer_waters": 12, "hydrogen_bonds_taken_from_them": 5, "ωB97M-V_charge_on_them_e": 0.54, "B3LYP-D4_bonds_to_the_centre_Å": {"H₂O": [2.125, 2.137, 2.139, 2.141, 2.162, 2.184]}, "ωB97M-V_chemical_potential_less_that_with_no_outer_waters_kJ_per_mol": -15.3}, {"hydrogen_bonds_given_to_the_outer_waters": 11, "hydrogen_bonds_taken_from_them": 4, "ωB97M-V_charge_on_them_e": 0.56, "B3LYP-D4_bonds_to_the_centre_Å": {"H₂O": [2.119, 2.123, 2.126, 2.138, 2.162, 2.198]}, "ωB97M-V_chemical_potential_less_that_with_no_outer_waters_kJ_per_mol": -17.9}]}, {"species": "C₃H₅NO₂S²⁻", "spin": "singlet", "most_positive_proton": {"on": "N", "ωB97M-V_charge_e": 0.281, "B3LYP-D4_bond_length_Å": 1.023}, "ωB97M-V_most_negative_donor's_charge_e": -0.82, "ωB97M-V_levels_eV": {"highest filled": -6.963, "lowest empty": 1.142}, "ωB97M-V_dipole_D": 2.19, "ωB97M-V_SMD_solvation_energy_kJ_per_mol": -797.3, "CCSD_T1_diagnostic": 0.015, "B3LYP-D4_zero_point_energy_kJ_per_mol": 223.6, "symmetry_number": 1, "searched": {"relaxations by the learned potential": 176, "constitutions ranked by DFT": 1, "forms that DFT began to relax": 3}, "its_clusters_with_outer_waters": [{"hydrogen_bonds_given_to_the_outer_waters": 0, "hydrogen_bonds_taken_from_them": 9, "ωB97M-V_charge_on_them_e": -0.79, "ωB97M-V_chemical_potential_less_that_with_no_outer_waters_kJ_per_mol": -64.3}, {"hydrogen_bonds_given_to_the_outer_waters": 0, "hydrogen_bonds_taken_from_them": 9, "ωB97M-V_charge_on_them_e": -0.76, "ωB97M-V_chemical_potential_less_that_with_no_outer_waters_kJ_per_mol": -60.7}, {"hydrogen_bonds_given_to_the_outer_waters": 0, "hydrogen_bonds_taken_from_them": 8, "ωB97M-V_charge_on_them_e": -0.76, "ωB97M-V_chemical_potential_less_that_with_no_outer_waters_kJ_per_mol": -59.5}]}, {"species": "[Zn(C₃H₅NO₂S)(H₂O)₂]", "spin": "singlet", "coordination_number": 5, "shape": "distorted trigonal bipyramidal", "opposite_each_other": ["H₂O and amine N of C₃H₅NO₂S"], "bonds_to_the_centre": [{"donor": "carboxyl O of C₃H₅NO₂S", "B3LYP-D4_lengths_Å": [2.141], "ωB97M-V_bond_orders": [0.1]}, {"donor": "amine N of C₃H₅NO₂S", "B3LYP-D4_lengths_Å": [2.16], "ωB97M-V_bond_orders": [0.12]}, {"donor": "thiol S of C₃H₅NO₂S", "B3LYP-D4_lengths_Å": [2.318], "ωB97M-V_bond_orders": [0.31]}, {"donor": "H₂O", "B3LYP-D4_lengths_Å": [2.11, 2.137], "ωB97M-V_bond_orders": [0.11, 0.1]}], "ωB97M-V_charges_e": {"Zn": 1.48, "C₃H₅NO₂S": -1.62, "H₂O, on average": 0.07}, "most_positive_proton": {"on": "O", "ωB97M-V_charge_e": 0.437, "B3LYP-D4_bond_length_Å": 0.971}, "ωB97M-V_levels_eV": {"highest filled": -8.055, "lowest empty": 0.464}, "ωB97M-V_dipole_D": 17.08, "ωB97M-V_SMD_solvation_energy_kJ_per_mol": -209.3, "CCSD_T1_diagnostic": 0.0132, "B3LYP-D4_zero_point_energy_kJ_per_mol": 361.5, "symmetry_number": 1, "searched": {"relaxations by the learned potential": 220, "constitutions ranked by DFT": 32, "forms that DFT began to relax": 9}, "other_forms": [{"form": "[Zn(C₃H₅NO₂S)(H₂O)₄]", "spin": "singlet", "shape": "octahedral", "donors": {"amine N of C₃H₅NO₂S": 1, "thiol S of C₃H₅NO₂S": 1, "H₂O": 4}, "free_energy_above_it_with_no_outer_waters_kJ_per_mol": {"ωB97M-V": 14.4, "PBE0-D3(BJ)": 15.0, "r²SCAN-D4": 8.4, "LC-ωPBE-D3(BJ)": 21.7}}, {"form": "[Zn(C₃H₅NO₂S)(H₂O)₃]", "spin": "singlet", "shape": "trigonal bipyramidal", "donors": {"amine N of C₃H₅NO₂S": 1, "thiol S of C₃H₅NO₂S": 1, "H₂O": 3}, "free_energy_above_it_with_no_outer_waters_kJ_per_mol": {"ωB97M-V": 11.3, "PBE0-D3(BJ)": 8.3, "r²SCAN-D4": 6.3, "LC-ωPBE-D3(BJ)": 12.8}}], "B3LYP-D4_harmonic_wavenumbers_cm⁻¹": "10 44 82 90 97 111 131 173 194 210 235 268 294 317 346 385 402 423 433 556 576 593 615 646 719 803 858 909 953 1001 1072 1146 1181 1261 1324 1334 1407 1433 1588 1590 1595 1621 3052 3069 3118 3485 3562 3744 3746 3819 3823", "B3LYP-D4_atoms_Å": "Zn 0.000 0.000 0.000; N 0.215 0.391 -2.114; C 0.842 -0.900 -2.442; C 2.230 -0.975 -1.772; S 2.219 -0.667 0.055; C -0.076 -2.030 -1.930; O -0.822 -1.743 -0.932; O -0.017 -3.147 -2.480; H 0.831 1.168 -2.361; H -0.660 0.518 -2.628; H 0.979 -1.034 -3.527; H 2.662 -1.966 -1.967; H 2.878 -0.226 -2.254; O -0.960 -0.540 1.831; O -0.710 1.937 0.444; H -0.977 -1.503 1.959; H -1.887 -0.257 1.911; H -1.011 2.462 -0.316; H -1.405 2.025 1.117", "forms_compared_with_outer_waters": {"about": "Each is from its own search, and as DFT left it. Their free energies are by ωB97M-V and the learned potential's vibrations, and are unsure by about 10 kJ/mol. ", "forms": [{"form": "[Zn(C₃H₅NO₂S)(H₂O)₂]", "spin": "singlet", "shape": "trigonal bipyramidal", "donors": {"amine N of C₃H₅NO₂S": 1, "thiol S of C₃H₅NO₂S": 1, "carboxyl O of C₃H₅NO₂S": 1, "H₂O": 2}, "free_energy_kJ_per_mol": 0}, {"form": "[Zn(C₃H₅NO₂S)(H₂O)₃]", "spin": "singlet", "shape": "trigonal bipyramidal", "donors": {"amine N of C₃H₅NO₂S": 1, "thiol S of C₃H₅NO₂S": 1, "H₂O": 3}, "free_energy_kJ_per_mol": 7}]}, "its_clusters_with_outer_waters": [{"hydrogen_bonds_given_to_the_outer_waters": 5, "hydrogen_bonds_taken_from_them": 7, "ωB97M-V_charge_on_them_e": -0.08, "B3LYP-D4_bonds_to_the_centre_Å": {"carboxyl O of C₃H₅NO₂S": [2.147], "amine N of C₃H₅NO₂S": [2.171], "thiol S of C₃H₅NO₂S": [2.35], "H₂O": [2.088, 2.102]}, "ωB97M-V_chemical_potential_less_that_with_no_outer_waters_kJ_per_mol": -36.1}], "the_first_cluster's_B3LYP-D4_atoms_Å": "Zn 0.000 0.000 0.000; N 0.334 -0.112 -2.142; C 1.159 -1.324 -2.150; C 2.495 -1.050 -1.428; S 2.314 -0.314 0.261; C 0.368 -2.425 -1.433; O -0.421 -2.042 -0.511; O 0.541 -3.623 -1.763; H 0.833 0.676 -2.559; H -0.526 -0.267 -2.677; H 1.391 -1.677 -3.167; H 3.062 -1.988 -1.347; H 3.081 -0.356 -2.048; O -0.976 -0.198 1.851; O -1.158 1.717 -0.265; H -0.616 -0.926 2.425; H -1.924 -0.466 1.685; H -0.700 2.363 -0.878; H -1.311 2.181 0.596; O 0.229 3.279 -1.901; H 0.093 4.234 -1.804; H 1.152 3.110 -1.580; O -3.344 0.245 -1.156; H -4.125 0.770 -1.387; H -2.649 0.896 -0.902; O 0.611 -5.043 0.599; H -0.267 -4.837 0.971; H 0.568 -4.641 -0.301; O 2.041 -3.088 1.935; H 1.584 -3.777 1.390; H 2.113 -2.283 1.368; O -0.185 -2.336 3.281; H 0.689 -2.631 2.914; H -0.084 -2.299 4.243; O -3.440 -1.099 1.279; H -3.099 -2.015 1.183; H -3.498 -0.730 0.368; O -1.873 -3.494 1.266; H -1.350 -3.033 0.565; H -1.439 -3.202 2.093; O 2.722 2.627 -0.992; H 3.080 3.246 -0.337; H 2.629 1.771 -0.506; O -2.352 -1.355 -3.249; H -2.733 -0.836 -2.507; H -2.323 -2.281 -2.930; O -1.490 2.479 2.331; H -0.760 2.996 2.706; H -1.229 1.539 2.448; O 4.594 -3.909 2.607; H 4.701 -3.707 3.548; H 3.678 -3.614 2.390; O -2.188 -4.106 -2.438; H -1.249 -4.119 -2.157; H -2.688 -4.252 -1.621"}], "run_times": ["a search by a learned potential (OrbMol-v2, with a cheap continuum), with single points by B3LYP-D4 in C-PCM water in PySCF, 3 runs (3 to 22 atoms): 18 to 226 s each on 8 vCPUs (AMD EPYC).", "relaxation of the likeliest forms by B3LYP-D4 in C-PCM water, in PySCF (19 atoms): 412 s on 8 vCPUs (AMD EPYC).", "a search by a learned potential (OrbMol-v2, with a cheap continuum), with single points and forces by B3LYP-D4 in C-PCM water in PySCF (19 atoms): 164 s on 8 vCPUs (AMD EPYC).", "relaxation of the likeliest forms by B3LYP-D4 in C-PCM water, in PySCF, 2 runs (3 to 12 atoms): 17 to 142 s each on 4 vCPUs (AMD EPYC).", "vibrations by B3LYP-D4 in C-PCM water, in PySCF, 2 runs (3 to 12 atoms): 5 to 234 s each on 4 vCPUs (AMD EPYC).", "def2-TZVPD single points in PySCF, in four functionals in SMD water, and in ωB97M-V also in C-PCM and a vacuum, 11 runs (3 to 25 atoms): 11 to 1,180 s each on 4 vCPUs (AMD EPYC).", "vibrations by B3LYP-D4 in C-PCM water, in PySCF, 5 runs (16 to 25 atoms): 155 to 1,295 s each on 16 vCPUs (AMD EPYC, Intel Xeon).", "a search of outer waters by a learned potential (OrbMol-v2, with a cheap continuum), 8 runs (48 to 61 atoms): 552 to 1,288 s each on 32 vCPUs (AMD EPYC, Intel Xeon).", "relaxation with outer waters by B3LYP-D4 in C-PCM water, in PySCF, 7 runs (48 to 55 atoms): 673 to 815 s each on 16 vCPUs (AMD EPYC, Intel Xeon).", "vibrations with outer waters by B3LYP-D4 in C-PCM water, in PySCF, 14 runs (48 to 55 atoms): 1,053 to 3,113 s each on 32 vCPUs (AMD EPYC, Intel Xeon).", "def2-TZVPD single points in PySCF, in three functionals in SMD water, 6 runs (48 to 55 atoms): 731 to 1,275 s each on 16 vCPUs (AMD EPYC, Intel Xeon).", "a search by a learned potential (OrbMol-v2, with a cheap continuum), with single points and forces by B3LYP-D4 in C-PCM water in PySCF (28 atoms): 592 s on 16 vCPUs (Intel Xeon).", "relaxation of the likeliest forms by B3LYP-D4 in C-PCM water, in PySCF (28 atoms): 901 s on 16 vCPUs (AMD EPYC).", "relaxation with outer waters by B3LYP-D4 in C-PCM water, in PySCF (61 atoms): 1,362 s on 32 vCPUs (AMD EPYC).", "def2-TZVPD single points in PySCF, in three functionals in SMD water, 2 runs (55 to 61 atoms): 1,050 to 1,074 s each on 32 vCPUs (AMD EPYC, Intel Xeon)."]}